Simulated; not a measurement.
{"formula": "VOF3", "space_group": "P1", "property": "refractive index and optical absorption", "method": {"name": "r²SCAN+rVV10 by independent particles, moved to HSE06's gap, without excitons, local fields, phonons or spin–orbit coupling", "program": "dft", "known_error": "In our tests on 54 crystals with direct gaps over 1.2 eV, it missed the refractive index measured below the gap by 3% on average, while Abbe numbers were about a quarter too high, and absorption near the edge was often only half the measured."}, "notes": ["Local fields would lower the index and the absorption most for light polarised perpendicular to its layers. In our tests on four layered semiconductors, that index less the one within the layers was 0.2 to 0.6 too high, so a large birefringence may be half the real one, and a small one many times too small or of the wrong sign.", "The onsets share the error of HSE06's gap. In our tests on 35 oxides of early transition metals to which it gave over 4 eV, HSE06's gap was always wider than the measured one, mostly an edge of absorption, by 1.0 eV on average.", "Coordinates of k are in the reciprocal axes of the conventional cell.", "The remaining notes are on the crystal's structure and ground state.", "In our tests on thirteen oxides of pentavalent V, the gap in r²SCAN was from 13% narrower than the measured one to 30% wider, and more often wider."], "caution": "The crystal's structure or ground state is in some doubt; see the notes after the results.", "values": {"refractive_index_at_long_wavelengths": 1.85, "electronic_permittivity": 3.43, "refractive_index_at_589_nm": 1.9, "refractive_index_at_589_nm_by_polarisation": {"at 44° from c": 1.8, "at 35° from b": 1.89, "at 34° from a": 1.99}, "birefringence_at_long_wavelengths": 0.185, "birefringence_at_589_nm": 0.196, "abbe_number": 28, "onset_of_direct_absorption_at_1_per_μm_eV": 5.0, "onset_above_band_gap_eV": 0.12, "onset_of_direct_absorption_at_10_per_μm_eV": 5.46, "direct_absorption_at_589_nm_per_μm": 0, "efficiency_of_an_ideal_solar_cell_0.5_μm_thick_by_direct_absorption_percent": 0.0}, "structure": {"cell": {"a": 5.564, "b": 4.798, "c": 9.208, "alpha": 79.87, "beta": 87.47, "gamma": 88.36}, "sites": [["V", "1a", 0, 0, 0], ["V", "1a", 0.0163, 0.5058, 0.5045], ["V", "1a", 0.4448, 0.7501, 0.752], ["V", "1a", 0.5152, 0.2526, 0.2513], ["O", "1a", 0.2005, 0.0944, 0.0936], ["O", "1a", 0.2178, 0.6027, 0.6022], ["O", "1a", 0.2254, 0.8507, 0.8512], ["O", "1a", 0.7237, 0.3443, 0.3402], ["F", "1a", -0.0426, 0.6428, 0.0694], ["F", "1a", -0.012, 0.1448, 0.5681], ["F", "1a", 0.2472, 0.3535, 0.3558], ["F", "1a", 0.4779, 0.8943, 0.3208], ["F", "1a", 0.4673, 0.3877, 0.814], ["F", "1a", 0.4686, 0.5342, 0.1072], ["F", "1a", 0.4738, 1.0259, 0.6034], ["F", "1a", 0.721, 0.1006, 0.0982], ["F", "1a", 0.747, 0.5954, 0.5942], ["F", "1a", 0.6951, 0.8361, 0.8411], ["F", "1a", 0.9568, 0.2818, 0.8554], ["F", "1a", 0.9906, 0.7812, 0.3559]], "relaxed_in": "r²SCAN+rVV10", "starting_structure": "a calculated one from the Materials Project"}, "ground_state": {"method": "r²SCAN+rVV10", "program": "dft", "energy_above_hull_meV_per_atom": 16, "magnetic_order": "none"}, "notes_on_the_results": {"notes": ["Every transition is moved up by 1.50 eV, which makes the least direct gap 4.89 eV, as in HSE06. That is also its band gap, to within 0.02 eV.", "The transition across r²SCAN+rVV10's least direct gap, at the zone-boundary point k = (0.5, 0.5, 0), is weak: its Kane energy 2|p|²/m is 0.04 eV, as a mean over polarisations. The first transition at that point whose mean Kane energy is 1 eV or more lies 1.55 eV higher.", "Some polarisation reaches 1 per μm at 4.90 eV, and at 5.24 eV all of them do, a spread of 0.34 eV. The first polarisation lies at 25° from c and the last at 35° from b, 84° apart.", "Up to 12 eV, the mean ε₂, smoothed by 0.1 eV, has peaks of 6.7 at 6.8 eV and 3.9 at 9.2 eV.", "The remaining notes are on the crystal's structure and ground state.", "The crystal's relaxation moved far from the starting structure.", "The crystal lies 16 meV per atom above another structure of this formula, one from our own calculations in space group P2_1/c."]}, "run_times": {"this_property": ["HSE06 single point with band energies (20 atoms, 24 k-points, bands at 4 k-points): 48 s on 16 vCPUs (Intel Xeon).", "r²SCAN+rVV10 single point with independent-particle optics (20 atoms, 72 k-points, 155 bands, k·p interpolation between the k-points): 61 s on 16 vCPUs (Intel Xeon).", "r²SCAN+rVV10 single point with independent-particle optics (20 atoms, 72 k-points, 1 k-point for the optics, 51 empty bands): 55 s on 16 vCPUs (Intel Xeon).", "Together these used 44 vCPU-minutes."]}}